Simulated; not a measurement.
{"formula": "In2O3", "space_group": "Ia-3", "property": "the elastic constants, and the bulk, shear and Young's moduli, in a hybrid", "method": {"name": "small strains in a hybrid, starting from the crystal as relaxed in PBE0", "program": "dft", "run_in": "PBE0", "as_run": ["The DFT code strained the relaxed crystal in PBE0. Its stresses are corrected for a coarse k-mesh by runs of r²SCAN."], "in_general": "The crystal is strained slightly along each independent direction, in the hybrid that relaxed it and its own magnetic order. Each cell's atoms are relaxed on a coarse k-mesh, and r²SCAN's change of stress on a fine one corrects for that, except in a magnetic or correlated insulator, or where a strain nearly closes r²SCAN's gap. The moduli are Hill's means at 0 K. The DFT code relaxes the crystal and each strained cell's atoms, and gives the stresses. Our own scripts combine them and fit the constants."}, "notes": ["The DFT code strained the relaxed crystal in PBE0. Its stresses are corrected for a coarse k-mesh by runs of r²SCAN."], "values": {"bulk_modulus_in_GPa": 173, "shear_modulus_in_GPa": 67, "Young's_modulus_in_GPa": 178}, "structure": {"cell": {"a": 10.136}, "sites": [["In", "8a", 0, 0, 0], ["In", "24d", 0.2839, 0, 0.25], ["O", "48e", 0.0955, 0.1401, 0.6322]], "relaxed_in": "PBE0", "starting_structure": "a measured one from the Crystallography Open Database"}, "notes_on_the_results": {"notes": ["Elastic constants in GPa (atoms relaxed under strains of about 1%): C₁₁ = 261, C₁₂ = 128, C₄₄ = 67.2.", "A polycrystal, by Hill's mean: bulk modulus 173 GPa, shear modulus 66.9 GPa, Young's modulus 178 GPa, Poisson's ratio 0.33.", "Held at the hybrid's lattice and not its own, and with its atoms relaxed, r²SCAN gives a bulk modulus of 174 GPa and a shear modulus of 64.7 GPa."]}, "run_times": {"this_calculation": ["r²SCAN relaxation in a fixed cell for the elastic constants, 3 runs (40 atoms, 32 k-points, 4 steps): 22 to 50 s each on 16 vCPUs (AMD EPYC), summing to 1.8 min.", "PBE0 relaxation in a fixed cell for the elastic constants, 2 runs (40 atoms, 2×2×2 k-mesh, 3 steps): 3.0 to 3.4 min each on 16 vCPUs (AMD EPYC).", "r²SCAN single point for the elastic constants, 2 runs (40 atoms, 2×2×2 k-mesh): 12 s each on 4 vCPUs (AMD EPYC).", "r²SCAN single point for the elastic constants, 2 runs (40 atoms, 32 k-points): 12 to 20 s each on 16 vCPUs (AMD EPYC).", "Together these used 2.3 vCPU-hours."]}}